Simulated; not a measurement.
{"formula": "La2RhAu3Al4", "space_group": "P-4m2", "property": "plasma frequency and Fermi velocity", "method": {"name": "r²SCAN", "program": "The DFT code and BoltzTraP2 26.3.1", "known_error": "In our tests on 28 metals, its plasma frequencies missed the measured ones by 13% in the median and were mostly too high, most of all in the magnets Fe and FeSn, at 1.7 and 2.6 times the measured."}, "notes": ["BoltzTraP2 interpolated the bands from 252 irreducible k-points. The sums over the Fermi surface are at 300 K, without spin–orbit coupling. The plasma frequency is Drude's, unscreened. All electrons are taken to have one mean free path λ, which isn't calculated. Correlations that make electrons heavier are left out."], "structure": {"cell": {"a": 4.402, "c": 10.463}, "sites": [["La", "2g", 0, 0.5, 0.247], ["Rh", "1a", 0, 0, 0], ["Au", "1b", 0.5, 0.5, 0], ["Au", "2g", 0, 0.5, 0.6339], ["Al", "1c", 0.5, 0.5, 0.5], ["Al", "1d", 0, 0, 0.5], ["Al", "2g", 0, 0.5, 0.8801]], "relaxed_in": "r²SCAN", "starting_structure": "a calculated one from the Alexandria database"}, "values": {"plasma_frequency_eV": 4.09, "rms_fermi_velocity_1e5_m_per_s": 4.85, "resistivity_times_mean_free_path_1e-16_ohm_m2": 15.0, "lowest_plasma_frequency_eV": 2.33, "highest_plasma_frequency_eV": 4.73, "resistivity_times_mean_free_path_along_best_axis_1e-16_ohm_m2": 11.1, "resistivity_times_mean_free_path_along_worst_axis_1e-16_ohm_m2": 51.1}, "ground_state": {"method": "r²SCAN", "program": "dft", "energy_above_hull_meV_per_atom": 51, "magnetic_order": "none"}, "notes_on_the_results": {"notes": ["The plasma frequency is 4.73 eV in the ab plane and 2.33 along c, with a root mean square of 4.09. On their own k-mesh, these sums have 0.55 states per eV and atom at the Fermi level.", "The resistivity times λ is 11.1 × 10⁻¹⁶ Ω m² in the ab plane and 51.1 along c, with a harmonic mean of 15.0."]}, "run_times": {"this_property": ["r²SCAN single point with band energies (10 atoms, 256 k-points, bands at 50 k-points): 26 s on 4 vCPUs (AMD EPYC).", "r²SCAN single point with band energies, 4 runs (10 atoms, 256 k-points): from 14 s (bands at 105 k-points) to 23 s (bands at 320 k-points) on 16 vCPUs (AMD EPYC), summing to 76 s.", "BoltzTraP2, band interpolation and Boltzmann transport, 3 runs (10 atoms, 8 bands): from 5 s (50 irreducible k-points) to 6 s (252 irreducible k-points) on 4 vCPUs (AMD EPYC), summing to 16 s.", "Together these used 23 vCPU-minutes."]}}